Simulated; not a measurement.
{"formula": "Rb3CaCe2Se6", "space_group": "C2/m", "property": "altermagnetism and spin splitting", "method": {"name": "r²SCAN+rVV10", "program": "dft", "known_error": "Its classing of a given order agreed with a second analysis for all 137 antiferromagnets in our tests, so it is as sure as the calculated order and structure."}, "notes": ["The remaining notes are on the crystal's structure and ground state.", "r²SCAN leaves the 4f electron of trivalent Ce at the Fermi level, which can make an insulator a metal. A partly filled 4f shell has several states in r²SCAN, and a calculation can end in one that is up to 0.1 eV per atom above the lowest.", "r²SCAN+rVV10 can give a metal moments that are too large, or that the real one lacks, and can choose the wrong order."], "caution": "The crystal's structure or ground state is in some doubt; see the notes after the results.", "values": {"is_altermagnet": false, "largest_spin_moment_within_a_sphere_μB": 0.59}, "structure": {"cell": {"a": 7.48, "b": 12.963, "c": 8.244, "beta": 107.63}, "sites": [["Rb", "2a", 0, 0, 0], ["Rb", "4g", 0, 0.3367, 0], ["Ca", "2d", 0, 0.5, 0.5], ["Ce", "4h", 0, 0.167, 0.5], ["Se", "4i", 0.2258, 0, 0.6987], ["Se", "8j", 0.2371, 0.3293, 0.7]], "relaxed_in": "r²SCAN+rVV10", "starting_structure": "a calculated one from the Alexandria database"}, "ground_state": {"method": "r²SCAN+rVV10", "program": "dft", "energy_above_hull_meV_per_atom": 0, "magnetic_order": "antiferromagnetic", "kind_of_order_is_decided_in_this_method": false}, "notes_on_the_results": {"notes": ["In the calculated order, spins are parallel out to 4.31 Å, and opposed in all of the Ce–Ce pairs at 4.33 Å. The real crystal's pattern can be another.", "It isn't an altermagnet, since a translation takes one spin's atoms to the other's, which makes the two spins' bands the same at every k-point. None of the orders that were searched is one.", "The remaining notes are on the crystal's structure and ground state.", "The magnetic order is undecided, since the states that were compared may fill their orbitals differently.", "The ground state's Fermi level lies less than 0.1 eV above a gap of about 0.9 eV, with 2 electrons between them for every 24 atoms, and less than 0.1 eV below a gap of about 0.6 eV, with 2 holes between them for every 24 atoms."]}}